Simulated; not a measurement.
{"formula": "PdZrF6", "space_group": "R-3", "property": "magnetic ordering temperature, exchange couplings and magnons", "method": {"name": "r²SCAN fit to collinear orders' energies, with a classical Monte Carlo", "program": "The DFT code and UppASD 6.0.2", "known_error": "On insulators in our tests, it came within a quarter of the measured ordering temperature for 8 of 17, and was mostly too high."}, "notes": ["The couplings are from the energies of collinear orders, with the relaxed crystal held. 14 runs were made, in cells of up to 32 atoms. The k-meshes have 24 to 49 points.", "The magnons are from linear spin-wave theory without anisotropy.", "The Curie–Weiss temperature is much rougher than an ordering temperature, and can have the wrong sign where couplings compete.", "A coupling's neighbours are the number of such pairs that an atom of its first site has, on average.", "With the same couplings, quantum spins S would have mean-field and Curie–Weiss temperatures (S + 1)/S times as large as these classical ones.", "The remaining notes are on the crystal's structure and ground state.", "r²SCAN can choose the wrong magnetic order, or give one to a crystal that really has none."], "caution": "The crystal's structure or ground state is in some doubt; see the notes after the results.", "values": {"neel_temperature_K": 17, "mean_field_temperature_K": 23, "curie_weiss_temperature_K": -28, "model_keeps_the_order": true, "magnon_bandwidth_meV": 6.5, "fastest_magnon_speed_km_per_s": 4.5, "mean_spins_with_what_they_induce_μB": {"Pd": 2.0}, "chief_couplings": [{"pair": "Pd–Pd", "distance_Å": 5.39, "neighbours": 6, "spins": "67% opposed", "J_meV": -0.2}, {"pair": "Pd–Pd", "distance_Å": 5.81, "neighbours": 6, "spins": "33% opposed", "J_meV": -0.07}, {"pair": "Pd–Pd", "distance_Å": 7.93, "neighbours": 6, "spins": "opposed", "J_meV": -0.93}]}, "structure": {"cell": {"a": 5.393, "c": 14.728}, "sites": [["Pd", "3a", 0, 0, 0], ["Zr", "3b", 0, 0, 0.5], ["F", "18f", 0.0122, 0.3824, 0.2462]], "relaxed_in": "r²SCAN", "starting_structure": "a calculated one from the Materials Project"}, "ground_state": {"method": "r²SCAN", "program": "dft", "energy_above_hull_meV_per_atom": 40, "magnetic_order": "antiferromagnetic"}, "notes_on_the_results": {"notes": ["They are fitted to E = −Σ J e·e over pairs of unit vectors, so a positive J favours parallel spins. There are 4 couplings, out to 9.3 Å, which take in those of longer bonds. Of the couplings, 1 is too small to tell from none, and taken as none. The fit misses the energies by 0.00 meV per spin, where those energies span 6.5 meV per spin.", "All of one atom's couplings add up to: Pd +5.87 meV. In such a sum each counts as positive where it favours this order. In the model, parallel spins lie 6.5 meV per spin above this order, with the structure held.", "In the model this order is stable against every small turn, so no spiral, canting or other order lies lower.", "The remaining notes are on the crystal's structure and ground state.", "Without a U, the gap in r²SCAN of a compound with moments on an open d shell can be several times too narrow."]}, "run_times": {"this_property": ["r²SCAN single point, 10 runs (spin-polarised): from 8 s (16 atoms, 48 k-points) to 29 s (32 atoms, 24 k-points) on 16 vCPUs (AMD EPYC), summing to 3.5 min.", "r²SCAN single point, 4 runs (16 atoms, spin-polarised): from 6 s (49 k-points) to 46 s (36 k-points) on 4 vCPUs, summing to 77 s.", "UppASD, classical Heisenberg Monte Carlo temperature scan with the model's ground state and spin waves (2 spins and 18 couplings per cell, supercells of some thousands of spins): 21 s on 16 vCPUs (Intel Xeon).", "Together these used 66 vCPU-minutes."]}}